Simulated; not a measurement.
{"material": "amorphous SiO₂/largely crystalline HfO₂ with an oxide layer of Tl", "family": "dipole layers between amorphous silica and largely crystalline hafnia", "design": {"dopant": "Tl", "codopant": null, "share": 50}, "added_cations_1e14_per_cm2": {"Tl": 7.26}, "method": "Learned potentials made this structure. NEP89 quenched the two films, and PET-MAD relaxed them, and then, with every mass set to 25 u, melted the middle of the stack at 5000 K, held it at 3200 K for 4.5 ps, cooled it to 1400 K in 9 ps and then to 100 K, and relaxed it. r²SCAN at 500 eV (PAW, Γ point, dipole correction) then relaxed it for up to 12 steps, towards 0.12 eV/Å. Atoms tagged 0 stayed where the potentials put them, and those tagged 2 moved as one body. The undoped stacks' and crystalline oxides' values were calculated beforehand in the DFT code, with the same PAW files. A threshold shift is the vacuum step of a blank, which is the same stack with a layer of HfO₂, less this stack's.", "check_against_measurements": "This method missed its check: for six elements, differences between mean shifts were 0.32 V off, where 0.25 was allowed and predicting no change gives 0.44. That supports a large change's direction, and not its size. The other quantities are unchecked. No measured shift was compared for Tl.", "limits": "There is no silicon channel, gate metal or fixed charge, and the layer was put at the interface by hand. The potentials have no explicit long-range electrostatics. PET-MAD's energies favour large dipoles more than r²SCAN's do, so it probably exaggerates differences between layers. The slab's free faces can set its gap. The melt's height is fixed by an assumed volume for each oxide, which the added thickness mostly repeats.", "note": "This is one small glass. Its step scatters from glass to glass by 0.6 to 1.2 V, depending on the layer, so only the mean of many is a prediction. A state's shares are as the DFT code divides it among the atoms, and another division would give other shares.", "zero_of_the_shifts": "The blank only adds HfO₂ to HfO₂, which should shift nothing, yet its vacuum step lies 0.26 ± 0.05 V from that of the stack with no layer, for an unknown cause. So the zero of these shifts is unsure by about that much, and those from the blank were mostly more negative than the measured ones.", "threshold_shift_of_all_cells_V": {"mean": -1.111, "standard_error": 0.082, "cells": 122, "mean_from_the_stack_with_no_layer": -0.859}, "r2SCAN": {"vacuum_step_hafnia_less_silica_eV": -0.322, "slab_gap_eV": 2.78, "highest_filled_state_shares": {"O": 0.66, "Si": 0.02, "Hf": 0.02, "Tl": 0.3}, "lowest_empty_state_shares": {"O": 0.26, "Si": 0.01, "Hf": 0.04, "Tl": 0.7}, "threshold_shift_V": -1.093, "largest_force_left_eV_per_angstrom": 0.109, "dopants": {"Tl": {"effective_coordination_number": 2.74, "oxygen_bond_angstrom": 2.519, "share_of_its_oxygens_on_Si": 0.44, "share_of_its_oxygens_on_Hf": 0.69}}, "Si_O_Si_bridges": 45, "oxygens_on_one_Si": 6, "O_O_bonds": 0}, "structure_from_the_learned_potentials": {"cell_angstrom": [10.5, 10.5, 29.0], "elements": "O O O O O Si Si O Si Si Si O Si Si O O O Si O Si Si O O Si Si Si O O O O O Si O O O O O O O O Si O O O Si O O O O O O O O Si O O O Si Si O Si Si Si O Si O Si O O O O O Hf O O O Hf O Hf O O O O O O O Hf O O O Hf Hf O O O O Hf O O O O O O Hf Hf O Hf O Hf O O Hf O O Hf Hf O O Hf O Hf O Hf O Hf O Hf O O Hf O Hf O O Hf O O O O O O O Hf Hf O Tl Tl Tl O Tl Tl Tl O O Tl Tl", "tags": "101011000000111100101101001100010011001110100001010111001011010010110110211222221212112212212221212111111112222111222112211211122212121221211211111111111111", "positions_angstrom": [[9.043, 7.687, 10.203], [6.463, 9.793, 5.217], [8.56, 6.083, 12.151], [7.145, 3.904, 5.598], [6.44, 1.876, 13.16], [9.135, 0.949, 8.92], [5.062, 9.721, 6.055], [4.737, 3.018, 6.141], [2.286, 0.317, 6.135], [1.471, 7.931, 7.404], [6.609, 5.971, 8.49], [3.157, 4.156, 7.871], [1.892, 7.171, 10.311], [9.599, 6.355, 10.933], [1.287, 7.935, 9.019], [6.299, 8.799, 14.36], [5.326, 6.929, 8.116], [5.747, 4.28, 6.333], [2.657, 10.054, 12.898], [3.699, 2.698, 7.331], [8.298, 9.052, 10.594], [4.771, 2.682, 11.266], [3.79, 0.089, 5.499], [5.607, 3.125, 12.611], [8.681, 3.822, 6.166], [6.807, 9.943, 8.484], [9.292, 10.253, 10.068], [5.083, 9.367, 12.031], [4.597, 8.189, 5.945], [6.177, 4.528, 7.884], [0.676, 4.201, 8.51], [3.874, 1.972, 10.105], [8.748, 3.639, 7.786], [8.982, 10.395, 5.278], [0.633, 6.747, 11.324], [6.787, 5.926, 10.087], [1.889, 9.407, 6.846], [8.011, 6.479, 7.769], [9.619, 2.301, 9.716], [7.515, 0.918, 8.705], [2.185, 4.276, 9.148], [4.516, 2.015, 8.55], [4.763, 3.809, 13.823], [9.978, 0.842, 7.494], [9.97, 1.032, 5.878], [5.452, 10.163, 7.594], [8.366, 7.775, 5.455], [2.516, 2.941, 10.043], [2.732, 6.909, 7.151], [2.923, 8.214, 10.997], [0.962, 0.732, 5.271], [5.186, 2.698, 16.207], [3.572, 0.407, 10.505], [3.519, 9.664, 11.617], [9.45, 2.54, 5.519], [2.49, 1.681, 7.008], [6.153, 7.005, 12.409], [7.912, 9.303, 5.796], [6.319, 8.611, 12.775], [6.847, 9.101, 9.829], [9.066, 6.73, 6.51], [6.986, 5.82, 11.698], [4.341, 6.862, 6.806], [4.889, 5.607, 5.901], [4.412, 3.946, 15.453], [9.337, 5.275, 5.828], [9.729, 3.79, 9.044], [7.806, 9.141, 12.149], [0.046, 7.358, 6.84], [2.472, 5.691, 9.911], [9.43, 4.974, 10.096], [7.828, 9.237, 7.43], [9.572, 9.368, 22.243], [1.232, 4.118, 18.122], [1.53, 5.865, 19.969], [0.185, 0.618, 21.964], [6.904, 7.618, 23.334], [5.752, 2.368, 23.773], [4.313, 2.366, 22.254], [2.944, 9.36, 23.716], [9.288, 9.387, 19.927], [0.5, 5.868, 23.779], [9.263, 4.114, 18.117], [5.753, 5.871, 23.773], [4.04, 4.109, 18.221], [9.294, 2.396, 20.137], [6.904, 4.119, 23.339], [2.943, 5.863, 23.727], [4.06, 9.333, 20.11], [0.186, 4.116, 21.967], [9.569, 2.368, 22.246], [2.646, 7.613, 19.596], [2.907, 0.616, 21.768], [5.433, 4.116, 21.957], [2.944, 2.359, 23.732], [4.002, 7.655, 18.049], [9.571, 5.868, 22.242], [4.048, 2.34, 20.059], [0.5, 2.366, 23.783], [1.166, 0.678, 18.096], [6.76, 2.344, 19.761], [4.016, 0.551, 18.131], [9.21, 7.416, 18.142], [5.256, 2.34, 18.297], [0.062, 5.85, 18.587], [9.922, 9.346, 16.304], [0.034, 9.34, 18.21], [5.434, 7.614, 21.948], [4.315, 5.864, 22.253], [2.91, 7.604, 21.768], [8.191, 2.372, 23.711], [7.859, 7.608, 19.604], [6.484, 7.673, 17.972], [4.068, 5.896, 20.039], [1.652, 7.614, 23.352], [1.651, 4.113, 23.359], [8.16, 4.118, 21.754], [9.179, 0.867, 18.087], [5.276, 5.834, 18.301], [8.16, 0.622, 21.754], [6.901, 0.619, 23.337], [9.282, 5.826, 20.143], [2.625, 0.597, 19.613], [8.191, 9.369, 23.704], [2.686, 4.106, 19.67], [1.527, 2.368, 19.971], [7.873, 0.615, 19.599], [2.908, 4.106, 21.775], [0.501, 9.366, 23.78], [4.317, 9.364, 22.245], [6.553, 4.135, 18.019], [1.653, 0.614, 23.355], [6.501, 0.504, 17.968], [0.188, 7.619, 21.959], [7.866, 4.11, 19.616], [5.753, 9.368, 23.767], [8.192, 5.872, 23.706], [1.564, 9.34, 19.767], [8.162, 7.616, 21.751], [6.746, 9.358, 19.916], [6.752, 5.875, 19.787], [5.431, 0.618, 21.952], [0.08, 2.384, 18.577], [5.297, 9.353, 18.505], [6.628, 4.328, 12.145], [7.596, 3.986, 15.824], [8.681, 1.713, 12.666], [4.638, 0.523, 14.714], [1.201, 7.526, 18.048], [4.165, 7.431, 15.106], [8.383, 7.475, 15.701], [0.927, 8.792, 13.89], [2.826, 3.84, 15.513], [5.06, 5.375, 16.053], [1.124, 5.123, 15.62], [8.327, 0.514, 15.848]]}, "structure_after_r2SCAN": {"cell_angstrom": [10.5, 10.5, 29.0], "elements": "O O O O O Si Si O Si Si Si O Si Si O O O Si O Si Si O O Si Si Si O O O O O Si O O O O O O O O Si O O O Si O O O O O O O O Si O O O Si Si O Si Si Si O Si O Si O O O O O Hf O O O Hf O Hf O O O O O O O Hf O O O Hf Hf O O O O Hf O O O O O O Hf Hf O Hf O Hf O O Hf O O Hf Hf O O Hf O Hf O Hf O Hf O Hf O O Hf O Hf O O Hf O O O O O O O Hf Hf O Tl Tl Tl O Tl Tl Tl O O Tl Tl", "tags": "101011000000111100101101001100010011001110100001010111001011010010110110211222221212112212212221212111111112222111222112211211122212121221211211111111111111", "positions_angstrom": [[9.042, 7.687, 10.204], [6.463, 9.793, 5.217], [8.554, 6.07, 12.146], [7.145, 3.904, 5.598], [6.464, 1.83, 13.034], [9.135, 0.946, 8.925], [5.062, 9.721, 6.055], [4.737, 3.018, 6.141], [2.286, 0.317, 6.135], [1.471, 7.931, 7.404], [6.609, 5.971, 8.49], [3.157, 4.156, 7.871], [1.888, 7.14, 10.303], [9.589, 6.349, 10.928], [1.284, 7.918, 9.015], [6.245, 8.747, 14.335], [5.326, 6.929, 8.116], [5.747, 4.28, 6.333], [2.615, 10.029, 12.831], [3.699, 2.698, 7.331], [8.282, 9.044, 10.594], [4.793, 2.633, 11.161], [3.79, 0.089, 5.499], [5.63, 3.07, 12.487], [8.681, 3.822, 6.166], [6.807, 9.943, 8.484], [9.278, 10.245, 10.066], [5.062, 9.338, 11.989], [4.597, 8.189, 5.945], [6.177, 4.528, 7.884], [0.676, 4.201, 8.51], [3.849, 1.925, 10.072], [8.748, 3.639, 7.786], [8.982, 10.395, 5.278], [0.628, 6.718, 11.305], [6.8, 5.945, 10.074], [1.889, 9.407, 6.846], [8.011, 6.479, 7.769], [9.626, 2.297, 9.71], [7.516, 0.92, 8.696], [2.183, 4.252, 9.148], [4.516, 2.015, 8.55], [4.722, 3.78, 13.609], [9.978, 0.842, 7.494], [9.97, 1.032, 5.878], [5.452, 10.163, 7.594], [8.366, 7.775, 5.455], [2.494, 2.899, 10.019], [2.732, 6.909, 7.151], [2.941, 8.164, 10.965], [0.962, 0.732, 5.271], [4.981, 2.563, 15.922], [3.546, 0.362, 10.45], [3.496, 9.625, 11.576], [9.45, 2.54, 5.519], [2.49, 1.681, 7.008], [6.128, 6.964, 12.385], [7.912, 9.303, 5.796], [6.277, 8.573, 12.752], [6.84, 9.089, 9.815], [9.066, 6.73, 6.51], [6.984, 5.795, 11.681], [4.341, 6.862, 6.806], [4.889, 5.607, 5.901], [4.255, 3.848, 15.199], [9.337, 5.275, 5.828], [9.729, 3.785, 9.043], [7.769, 9.103, 12.139], [0.046, 7.358, 6.84], [2.475, 5.66, 9.912], [9.415, 4.973, 10.082], [7.828, 9.237, 7.43], [9.34, 9.174, 21.888], [1.031, 3.936, 17.75], [1.306, 5.672, 19.625], [-0.047, 0.424, 21.608], [6.672, 7.423, 22.978], [5.52, 2.174, 23.418], [4.081, 2.172, 21.898], [2.712, 9.165, 23.36], [9.07, 9.19, 19.602], [0.268, 5.674, 23.424], [9.06, 3.92, 17.76], [5.521, 5.677, 23.418], [3.839, 3.923, 17.895], [9.083, 2.2, 19.77], [6.672, 3.924, 22.984], [2.711, 5.668, 23.372], [3.836, 9.142, 19.744], [-0.046, 3.922, 21.611], [9.338, 2.174, 21.89], [2.437, 7.422, 19.237], [2.675, 0.422, 21.413], [5.201, 3.922, 21.602], [2.712, 2.164, 23.377], [3.807, 7.472, 17.689], [9.339, 5.674, 21.886], [3.822, 2.144, 19.708], [0.269, 2.171, 23.428], [0.996, 0.498, 17.719], [6.553, 2.147, 19.426], [3.83, 0.368, 17.778], [9.023, 7.258, 17.814], [5.056, 2.158, 17.987], [-0.141, 5.664, 18.244], [9.804, 9.139, 15.934], [-0.165, 9.157, 17.882], [5.202, 7.42, 21.592], [4.083, 5.67, 21.897], [2.678, 7.41, 21.412], [7.959, 2.177, 23.356], [7.651, 7.424, 19.271], [6.3, 7.488, 17.641], [3.838, 5.72, 19.687], [1.42, 7.419, 22.997], [1.419, 3.919, 23.004], [7.928, 3.924, 21.399], [9.013, 0.615, 17.762], [5.082, 5.66, 17.984], [7.928, 0.428, 21.398], [6.669, 0.424, 22.981], [9.064, 5.63, 19.784], [2.423, 0.408, 19.25], [7.96, 9.174, 23.348], [2.464, 3.921, 19.317], [1.306, 2.178, 19.608], [7.672, 0.419, 19.262], [2.676, 3.911, 21.42], [0.27, 9.171, 23.425], [4.085, 9.17, 21.89], [6.356, 3.943, 17.698], [1.421, 0.42, 22.999], [6.322, 0.313, 17.611], [-0.044, 7.424, 21.603], [7.67, 3.92, 19.278], [5.521, 9.174, 23.411], [7.96, 5.678, 23.35], [1.343, 9.153, 19.397], [7.93, 7.422, 21.396], [6.527, 9.176, 19.581], [6.546, 5.686, 19.458], [5.199, 0.424, 21.596], [-0.116, 2.185, 18.22], [5.107, 9.167, 18.163], [6.662, 4.275, 12.04], [7.449, 3.834, 15.56], [8.721, 1.814, 12.655], [4.458, 0.417, 14.578], [1.014, 7.318, 17.69], [3.93, 7.297, 14.878], [8.239, 7.248, 15.415], [0.474, 9.127, 13.55], [2.669, 3.768, 15.135], [4.891, 5.259, 15.821], [0.968, 5.044, 15.29], [8.054, 0.281, 15.536]]}, "run_times": ["melt and quench of 2 cells with the learned potential PET-MAD, 64 runs (156 atoms): 1,839 to 5,260 s each on 4 vCPUs (AMD EPYC, Intel Xeon).", "r²SCAN relaxation, 122 runs (156 atoms): 89 to 1,435 s each on 16 vCPUs (AMD EPYC, Intel Xeon).", "HSE06 single point, 4 runs (156 atoms): 441 to 870 s each on 16 vCPUs (AMD EPYC, Intel Xeon)."]}